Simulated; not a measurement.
{"formula": "Ba2CrMoO6", "space_group": "I4/mmm", "property": "lattice thermal conductivity", "of": {"temperature_K": 300}, "method": {"name": "the phonons' Boltzmann equation with three-phonon, four-phonon and isotope scattering but none by spins, and wave-like tunnelling between branches, on forces from r²SCAN+U", "program": "The DFT code, phono3py 4.13 and FourPhonon 1.3, with our own scripts for the force constants", "known_error": "Our test against measurement left out runs that failed such a check."}, "notes": ["Cr and Mo are ordered here on sites with like surroundings, over which a real sample may mix them at random. The conductivity is the ordered model's. Scattering by disorder is left out, so the disordered alloy's may be several times lower, above all where it mixes unlike masses.", "The forces are those of the antiferromagnetic state that was calculated, at 0 K. Heat that the spins carry is left out, and so is their scattering of phonons. That scattering would lower the lattice's part, above all where the spins are disordered. In our test at 300 K, MnF₂, MnO and MnTe, and NiO and Fe₂O₃ with a U, came out at 0.7 to 1.4 times their measured conductivities, but Cr₂O₃ at 3.4 times.", "Wavevectors q are in the reciprocal axes of the conventional cell.", "The remaining notes are on the crystal's structure and ground state.", "The gap in r²SCAN+U may be too narrow, but a U on Mo or W can also open a gap in a crystal that is really a metal.", "r²SCAN+U can choose the wrong magnetic order, or give one to a crystal that really has none."], "caution": "Some of these results are doubtful; see the notes after them.", "structure": {"cell": {"a": 5.722, "c": 7.873}, "sites": [["Ba", "4d", 0, 0.5, 0.25], ["Cr", "2a", 0, 0, 0], ["Mo", "2b", 0, 0, 0.5], ["O", "4e", 0, 0, 0.2566], ["O", "8h", 0.2494, 0.2494, 0]], "relaxed_in": "r²SCAN+U (U = 1 eV on Cr and 2.7 eV on Mo)", "starting_structure": "a calculated one from the Materials Project"}, "values": {"conductivity_W_per_m_K": null}, "ground_state": {"method": "r²SCAN+U", "program": "dft", "energy_above_hull_meV_per_atom": 14, "magnetic_order": "antiferromagnetic"}, "notes_on_the_results": {"notes": ["Those differ slightly, which adds to the error of any difference between the runs, and can by itself fail a check.", "The conductivity isn't settled, since the fitted force constants miss the harmonic forces by 7.7%, where the limit is 5%. That is a failure of the fit, which in a magnet or a metal can come of the electrons changing their state as the atoms move.", "The fitted force constants miss the cubic forces by 36.3%, where the limit is 25%. That is a failure of the fit, which in a magnet or a metal can come of the electrons changing their state as the atoms move. The solution itself came to 9.84 W/(m K), as a mean over directions. That and the figures below may be far off, and count as no values. The force constants were fitted to the forces in 44 randomly displaced supercells, with Born charges found by perturbation theory with PBEsol+U, on the crystal as relaxed in that, with a U of 2.8 eV on Cr and 4.38 eV on Mo.", "By direction, the solution came to 10.3 W/(m K) in the plane of a and b, and 8.99 along c.", "The heat capacity is 2.60 MJ/(m³ K). In displacements as large as classical thermal motion's, the cubic forces are 16% of the harmonic ones. The strongest bonds set that figure, which says little of a loosely held atom. Over all the modes, most of which carry little heat, the phonons' widths are on average 1.5% of their frequencies. Four-phonon collisions make 3% of the scattering of those that carry the heat.", "Half of the heat is carried by phonons below 70 cm⁻¹, and nine tenths below 255, in a spectrum that reaches 756. Half is carried by free paths of over 68 nm, in modes that hold 0.65% of the heat capacity. Half is carried by phonons that are faster than 3.3 km/s, and half by those that live longer than 19 ps. These medians follow whichever modes still carry the heat, so more scattering can raise them.", "By frequency, in steps of 50 cm⁻¹ from zero, the shares of the heat are 28, 42, 7, 8, 5, 4 and 2%, with 4% above 350. By branch, counted from the lowest at each wavevector, the first 6 carry 19, 26, 29, 1, 1 and 1%, and the other 24 together 23%.", "These are the 8 modes with the largest shares of the heat on this mesh of 810 wavevectors, each with its number of equivalent wavevectors, its frequency, speed and lifetime, and their joint share: branch 3 at q = (1/9, 0, 0), ×4, 43 cm⁻¹, 6.5 km/s, 71 ps, 7.9%; branch 3 at q = (1/9, 0, 1/5), ×8, 70 cm⁻¹, 6.1 km/s, 27 ps, 5.7%; branch 2 at q = (1/9, 0, 0), ×4, 26 cm⁻¹, 3.9 km/s, 100 ps, 4.2%; branch 3 at q = (1/9, 1/9, 1/5), ×8, 81 cm⁻¹, 5.7 km/s, 20 ps, 3.1%; branch 3 at q = (1/9, 1/9, 0), ×4, 59 cm⁻¹, 6.0 km/s, 33 ps, 2.8%; branch 2 at q = (1/9, 1/9, 1/5), ×8, 47 cm⁻¹, 3.5 km/s, 42 ps, 2.5%; branch 2 at q = (1/9, 0, 1/5), ×8, 39 cm⁻¹, 3.5 km/s, 36 ps, 2.5%; branch 2 at q = (2/9, 1/9, 1/5), ×16, 61 cm⁻¹, 3.2 km/s, 26 ps, 2.1%. The modes nearest Γ also stand for the longer waves that the mesh misses, so their shares, and those of the lowest frequencies, depend on the mesh.", "It would be 3% higher without four-phonon scattering, 1% higher with one isotope of each element, and the same by relaxation times, which treat every collision as resisting the flow. Tunnelling between modes gives 3% of it, or 0.28 W/(m K), which is left out of the shares of the heat above. Our own correction for the longest sound waves, which phono3py's mesh samples poorly, gives 14% of the conductivity. In grains of 100 nm, whose walls scatter every phonon, it is 5.86 W/(m K), or 60% as much. That includes 0.28 W/(m K) of tunnelling, which was calculated again with the walls' scattering added to the modes' widths. Of the heat in those grains, tunnelling aside, half is carried below 97 cm⁻¹ and nine tenths below 297, and the lowest three branches carry 58%. With tunnelling, the conductivity within such a grain is 5.91 W/(m K) along a, 5.91 along b and 5.77 along c.", "By the fitted force constants, the lowest optical mode at Γ is 131 cm⁻¹, moving the atoms mostly perpendicular to c, with 100% of its kinetic energy on Ba; and the lowest mode of the waves that double the cell, at q = (1/2, 0, 1/2), is 96 cm⁻¹, moving the atoms mostly perpendicular to c, with 81% of its kinetic energy on Ba and 14% on Mo. A mode can be low because its atoms are heavy, so these shares needn't show which atom is held most loosely.", "A separate calculation of its harmonic spectrum, by frozen waves, found no imaginary mode at its own wavevectors."]}, "run_times": {"this_property": ["Drawing of randomly displaced supercells: 2 s on 4 vCPUs (Intel Xeon).", "r²SCAN+U single point, 19 runs (spin-polarised): from 43 s (60 atoms, 2×2×2 k-mesh) to 3.3 min (100 atoms, 12 k-points) on 16 vCPUs, summing to 31 min.", "r²SCAN+U single point, 4 runs (spin-polarised): from 5 s (80 atoms, 2×2×2 k-mesh) to 7 s (100 atoms, 6 k-points) on one H100 GPU, summing to 25 s.", "r²SCAN+U single point, 24 runs (spin-polarised): from 73 s (60 atoms, 2×2×2 k-mesh) to 32 min (100 atoms, 2×2×2 k-mesh) on 4 vCPUs, summing to 2.2 h.", "r²SCAN+U single point (80 atoms, 6 k-points, spin-polarised): 20 min on 16 vCPUs (Intel Xeon).", "PBEsol+U single point, 5 runs (20 atoms, spin-polarised): from 4 s to 13 s (both of those: 36 k-points, light settings) on 4 vCPUs, summing to 40 s.", "PBEsol+U single point (20 atoms, 256 k-points, spin-polarised): 7 s on 16 vCPUs (AMD EPYC).", "PBEsol+U search for the lowest filling of the orbitals, 2 runs (20 atoms, 18 k-points, spin-polarised, light settings): 7 to 32 s each on 4 vCPUs (Intel Xeon).", "PBEsol+U relaxation (20 atoms, 72 k-points, spin-polarised, 8 steps): 39 s on 4 vCPUs (Intel Xeon Platinum 8259CL).", "PBEsol+U single point with band energies, 2 runs (20 atoms, 150 k-points, spin-polarised): 28 s (bands at 79 k-points) and 35 s (bands at 11 k-points) on 4 vCPUs (Intel Xeon).", "PBEsol+U DFPT permittivity and Born charges with their ground state (20 atoms, 150 k-points, further k-points of its own for the field's response, spin-polarised): 70 s on 16 vCPUs (Intel Xeon).", "phono3py and FourPhonon, phonon Boltzmann transport with three-phonon scattering and randomly sampled four-phonon processes, after a fit of force constants to given forces (10 atoms, 810 three-phonon q-points): 2.4 min on 16 vCPUs (AMD EPYC).", "Together these used 24 vCPU-hours and 25 s of an H100."]}}